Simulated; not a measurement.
{"formula": "Li7N2I", "space_group": "R3m", "property": "spin–orbit splittings at the band edges", "method": {"name": "r²SCAN with spin–orbit coupling", "program": "dft", "known_error": "In our tests on 11 semiconductors with no atom heavier than tellurium, r²SCAN's split-off energies were typically 5% under the measured ones (in Carrier and Wei, arXiv:cond-mat/0403409), while its gaps are usually too narrow, and its spin splittings have had only one test against measurement (Sakano et al., arXiv:1205.3005)."}, "notes": ["The bands, and so the gap, were made self-consistent with spin–orbit coupling, with no atom moved.", "Coordinates of k are in the reciprocal axes of the conventional cell.", "The remaining notes are on the crystal's structure and ground state.", "The gap in r²SCAN is typically 20 to 30% too narrow, by our tests."], "structure": {"cell": {"a": 7.303, "c": 17.877}, "sites": [["Li", "3a", 0, 0, 0], ["Li", "3a", 0, 0, 0.1153], ["Li", "9b", 0.1154, 0.8846, 0.4137], ["Li", "9b", 0.1416, 0.8584, 0.1784], ["Li", "9b", 0.1721, 0.8279, 0.7266], ["Li", "9b", 0.2128, 0.7872, 0.9629], ["N", "3a", 0, 0, 0.2277], ["N", "9b", 0.154, 0.846, 0.0646], ["I", "3a", 0, 0, 0.6015], ["I", "3a", 0, 0, 0.8413]], "relaxed_in": "r²SCAN", "starting_structure": "a calculated one from the Materials Project"}, "values": {"r²SCAN_gap_without_the_coupling_eV": 2.38, "r²SCAN_gap_with_the_coupling_eV": 2.38, "valence_top_at": "near k = (0.27, 0.44, 0.52)", "conduction_bottom_at": "Γ", "valence_spin_splitting_meV": 12, "conduction_spin_splitting_meV": 0, "conduction_spin_splitting_coefficient_α_eV_Å": "under 0.05"}, "ground_state": {"method": "r²SCAN", "program": "dft", "energy_above_hull_meV_per_atom": 1, "magnetic_order": "none"}, "notes_on_the_results": {"notes": ["Without the coupling, neither edge is a threefold level that lies clear of the other bands, so no split-off energy is given.", "Spins at the valence edge: the band's two branches lie 12 meV apart, with their spins roughly along [1 3 1]. The edge is a valley away from the k-points at which time reversal makes them meet, so it has no linear coefficient.", "Spins at the conduction edge: the band's two branches lie within 1 meV of each other. Near Γ they have no splitting that is linear in k, or one with a coefficient under 0.05 eV Å. The fit gives about 0.013, which is too small to be resolved here.", "The remaining notes are on the crystal's structure and ground state.", "The crystal's relaxation began in space group Cm with 20 atoms in the primitive cell, and ended within 0.03 Å of the higher symmetry of space group R3m."]}, "run_times": {"this_property": ["r²SCAN+SOC single point with band energies (20 atoms, 48 k-points, with a search for the band edges over many further k-points): 28 s on 16 vCPUs (AMD EPYC)."]}}